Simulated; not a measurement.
{"formula": "Na2Cu2MnS4", "space_group": "C2/m", "property": "relaxed structure and formation energy", "method": {"name": "r²SCAN", "program": "dft", "known_error": "On magnetic metals in our tests, it missed measured formation enthalpies by 0.08 eV per atom and volumes by 2% on average. Its competing phases and elements may have used any of our builds. Put on one zero, their energies agreed within 0.13 meV per atom in nine of ten, but about one magnetic run in fifty ended in another state."}, "notes": ["A learned potential took the relaxation's first steps, and DFT finished it. No distortion of lower symmetry was looked for, except any that an order of spins or orbitals brings, so the crystal may be unstable against one.", "The hull is built from a list of measured and predicted phases of these elements, in the same method. Most of those were relaxed by a learned potential and then loosely by DFT, which in a few left the potential's cell as it was.", "In our tests the cohesive energies of 22 transition metals missed by 0.4 eV per atom on average, and a compound carries its elements' errors in proportion.", "The states at the Fermi level are averaged over about 0.1 eV.", "A label such as S1 counts that element's sites, in the structure's order.", "The formation energy is relative to bcc Na, fcc Cu, antiferromagnetic δ-Mn (lower in r²SCAN than its usual form) and orthorhombic S₈.", "Our list of phases has no other structure of this formula, so none was compared.", "r²SCAN can give a metal moments that are too large, or that the real one lacks, and can choose the wrong order."], "caution": "Some of these results are doubtful; see the notes after them.", "values": {"formation_energy_eV_per_atom": -0.824, "energy_above_hull_meV_per_atom": 43, "cohesive_energy_eV_per_atom": 3.6, "band_gap_eV": 0.0, "states_at_fermi_level_per_eV_per_atom": 0.44, "unenhanced_sommerfeld_coefficient_mJ_per_K2_per_mol_of_atoms": 1.03, "density_g_per_cm3": 3.68, "volume_Å3_per_atom": 17.86, "magnetic_order": "antiferromagnetic", "kind_of_order_is_decided_in_this_method": true, "net_moment_μB_per_formula_unit": 0.0, "dimensions_of_bonding": 3, "is_polar": false, "nearest_neighbours_Å": {"Cu–S": 2.28, "Mn–S": 2.4, "Na–S": 2.87}, "neighbours": {"Na": "7 S (3 at 2.87, 2 at 2.99 and 2 at 3.23 Å)", "Cu": "4 S (2 at 2.28, 1 at 2.30 and 1 at 2.36 Å) and 2 Cu at 2.58 Å [CuS₄ tetrahedron, angles 102 to 112°]", "Mn": "6 S (4 at 2.40 and 2 at 2.82 Å) [MnS₆ octahedron, uneven bonds, angles 85 to 95°]", "S1": "3 Cu (2 at 2.28 and 1 at 2.36 Å), 1 Mn at 2.82 Å and 3 Na at 2.87 Å", "S2": "1 Cu at 2.30 Å, 2 Mn at 2.40 Å and 4 Na (2 at 2.99 and 2 at 3.23 Å)"}, "shortest_distances_of_other_pairs_Å": {"Cu–Mn": 3.17, "Na–Cu": 3.35, "Na–Mn": 3.5, "Na–Na": 3.54, "Mn–Mn": 3.54}, "lowest_mixture_of_other_formulas": [{"formula": "NaCu2S2", "space_group": "P-3m1", "share_of_atoms": 0.556, "formation_energy_eV_per_atom": -0.643, "structure_is_from": "Alexandria"}, {"formula": "NaMnS2", "space_group": "Pmn2_1", "share_of_atoms": 0.444, "formation_energy_eV_per_atom": -1.146, "structure_is_by_analogy": true}], "energy_above_that_mixture_meV_per_atom": 43}, "structure": {"cell": {"a": 14.225, "b": 3.542, "c": 6.842, "beta": 111.16}, "sites": [["Na", "4i", 0.133, 0, 0.5423], ["Cu", "4i", 0.3179, 0, 0.0143], ["Mn", "2a", 0, 0, 0], ["S", "4i", 0.2108, 0, 0.2087], ["S", "4i", 0.4857, 0, 0.2252]], "relaxed_in": "r²SCAN", "before_relaxation": {"source": "a calculated one from the Alexandria database", "space_group": "C2/m", "cell": {"a": 13.671, "b": 3.646, "c": 6.861, "beta": 111.91}, "sites": [["Na", "4i", 0.1358, 0, 0.5581], ["Cu", "4i", 0.3194, 0, 0.0211], ["Mn", "2a", 0, 0, 0], ["S", "4i", 0.1939, 0, 0.1933], ["S", "4i", 0.4909, 0, 0.2353]]}}, "notes_on_the_results": {"notes": ["Through its 7 S, Na shares faces with 3 Na and 1 Mn, edges with 4 Na, 3 Cu and 1 Mn, and corners with 7 Cu and 6 Mn. Through its 4 S, Cu shares edges with 3 Na, 2 Cu and 2 Mn, and corners with 7 Na, 2 Cu (Cu–S–Cu 102°) and 1 Mn. Through its 6 S, Mn shares faces with 2 Na, edges with 2 Na, 4 Cu and 2 Mn, and corners with 12 Na and 2 Cu.", "Against the structure on which the magnetic orders were first compared, the lowest one's relaxation strains the crystal by up to 1.0%."]}, "run_times": {"relaxation_and_ground_state": ["The learned potential PET-OMat, first guess at the structure, which DFT may not use (9 atoms): 8 s on 4 vCPUs (Intel Xeon).", "r²SCAN single point, 3 runs (9 atoms, spin-polarised): from 11 s (64 k-points) to 33 s (200 k-points, light settings) on 4 vCPUs (Intel Xeon), summing to 74 s.", "r²SCAN single point, 17 runs (spin-polarised): from 8 s (9 atoms, 240 k-points, light settings) to 89 s (18 atoms, 384 k-points) on 16 vCPUs, summing to 7.1 min.", "r²SCAN relaxation, 3 runs (spin-polarised): from 17 s (18 atoms, 150 k-points, 6 steps) to 65 s (18 atoms, 150 k-points, 7 steps) on 16 vCPUs, summing to 1.8 min.", "r²SCAN single point with band energies (18 atoms, 384 k-points, bands at 394 k-points, spin-polarised): 2.0 min on 16 vCPUs (Intel Xeon).", "Together these used 3.0 vCPU-hours."]}}